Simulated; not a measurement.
{"formula": "CsK2IrH6", "space_group": "Fm-3m", "property": "band gap", "method": {"name": "HSE06, without phonons or spin–orbit coupling, but for the values that name the coupling", "program": "dft", "known_error": "In our tests on nine compounds of Pd, Pt or Ir without moments, none an oxide, fluoride or chloride, HSE06 missed the measured gap by 0.3 eV on average, either way."}, "notes": ["If this gap lies between the filled and the empty d levels of Ir, excitations within that shell can absorb light far below it.", "The change that spin–orbit coupling makes to the gap is from HSE06 made self-consistent with it."], "values": {"band_gap_eV": 4.72, "gap_type": "direct", "valence_top_at": "X", "conduction_bottom_at": "X", "least_direct_gap_eV": 4.72, "band_gap_with_spin_orbit_eV": 4.32, "gap_type_with_spin_orbit": "indirect, but nearly direct", "least_direct_gap_with_spin_orbit_eV": 4.33}, "structure": {"cell": {"a": 8.717}, "sites": [["Cs", "4a", 0, 0, 0], ["K", "8c", 0.25, 0.25, 0.25], ["Ir", "4b", 0.5, 0.5, 0.5], ["H", "24e", 0.3092, 0, 0]], "relaxed_in": "r²SCAN", "starting_structure": "a calculated one from the Alexandria database"}, "ground_state": {"method": "r²SCAN", "program": "dft", "energy_above_hull_meV_per_atom": 43, "band_gap_eV": 3.91, "band_gap_with_spin_orbit_eV": 3.55, "magnetic_order": "none"}, "notes_on_the_results": {"notes": ["The valence bands are as high at W, to within 0.01 eV."]}, "run_times": {"this_property": ["HSE06 single point with band energies, 2 runs (10 atoms, 3×3×3 k-mesh): 6 s (bands at 3 k-points) and 8 s (bands at 4 k-points) on 16 vCPUs (Intel Xeon).", "HSE06+SOC single point with band energies (10 atoms, 3×3×3 k-mesh, bands at 3 k-points): 36 s on 16 vCPUs (Intel Xeon).", "Together these used 13 vCPU-minutes."]}}